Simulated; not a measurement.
{"formula": "BaAg2ZnIn", "space_group": "Imm2", "property": "orbital make-up of the electronic states", "method": {"name": "r²SCAN, with Löwdin's projections of the states", "program": "our DFT code", "known_error": "In our tests on 61 crystals, our DFT code and VASP agreed within 0.05 eV on a centre and 1 point on a share nine times in ten, but another choice of orbitals often changes a share by 10 to 60% of itself, and typically moves a centre by 0.1 eV, or by 0.3 for an early metal's d and 0.7 for a metal's p."}, "notes": ["Our DFT code projects the states on free atoms' orbitals, made orthogonal by Löwdin's method, and our own script averages over energy, so counts and shares are approximate.", "A shell's centre is the mean energy of the middle 80% of its filled states, over all its element's atoms, and its marks are the means around their 10% and 90% points. Its count includes its share of the bonds, so a formally empty shell has one too.", "In our tests against measurement (in arXiv:1505.05245 and arXiv:2007.11150), r²SCAN put the d states of Zn and Cd 1.6 to 3.2 eV too high.", "Energies are from the Fermi level, and states are counted down to −12 eV, or −17 for Ba 5p, Zn 3d, In 5s and In 5p. A shell may have gaps between its marks, so its centre is a mean and needn't be a level. Weight in a distant band can pull a mark far out, and the centre too.", "Densities of states are of both spins, and are converged to about 5%, except beside narrow peaks and in dips. Those at the Fermi level are averaged over about 0.1 eV, so beside a steep edge they take in its tail.", "The rest of the states lies in shells that aren't named, such as most elements' outer s, or in no orbital, as between the atoms. Most metals' empty p shells aren't projected on, so their neighbours' counts and shares take in part of that weight.", "The empty d shell of Ba is projected on for the shares, and not for the counts.", "The d shell of Ba is wide enough to take in part of the neighbours' states, so its weight at the Fermi level can be too high.", "These states are calculated without spin–orbit coupling, which would split Ba 5p and In 5p."], "values": {"filled_shells": {"Ba 5p": {"electrons_per_atom": 6.0, "centre_eV": -13.82, "lower_mark_eV": -13.9, "upper_mark_eV": -13.6}, "Ag 4d": {"electrons_per_atom": 9.9, "centre_eV": -4.9, "lower_mark_eV": -5.5, "upper_mark_eV": -4.1}, "Zn 3d": {"electrons_per_atom": 10.0, "centre_eV": -7.39, "lower_mark_eV": -7.5, "upper_mark_eV": -7.2}, "In 5s": {"electrons_per_atom": 1.6, "centre_eV": -5.28, "lower_mark_eV": -7.6, "upper_mark_eV": -1.7}, "In 5p": {"electrons_per_atom": 2.9, "centre_eV": -2.15, "lower_mark_eV": -5.8, "upper_mark_eV": -0.3}}, "states_at_the_fermi_level_per_eV_per_atom": 0.46, "mean_states_per_eV_per_atom_in_ranges_from_the_fermi_level": {"−1.5 to 0 eV": 0.41, "−0.3 to 0 eV": 0.44, "0 to 0.3 eV": 0.44, "0 to 1.5 eV": 0.48}, "shares_at_the_fermi_level_percent": {"In 5p": 43, "Ba 5d": 24, "Ag 4d": 4, "In 5s": 2, "the rest": 26}, "states_at_the_fermi_level_per_eV_per_atom_of_its_element": {"Ba 5d": 0.55, "Ag 4d": 0.048, "Zn 3d": 0.008, "In 5s": 0.052, "In 5p": 0.99}}, "structure": {"cell": {"a": 4.582, "b": 4.685, "c": 11.613}, "sites": [["Ba", "2a", 0, 0, 0], ["Ag", "2a", 0, 0, 0.3905], ["Ag", "2b", 0, 0.5, 0.2442], ["Zn", "2a", 0, 0, 0.6207], ["In", "2b", 0, 0.5, 0.748]], "relaxed_in": "r²SCAN", "starting_structure": "a calculated one from the Alexandria database"}, "ground_state": {"method": "r²SCAN", "program": "our DFT code", "energy_above_hull_meV_per_atom": 54, "magnetic_order": "none"}, "notes_on_the_results": {"notes": ["Within 1.5 eV of the Fermi level the density of states, per eV and atom and averaged over about 0.1 eV, is highest (0.65) at +0.55 eV. Within 1.5 eV of the Fermi level it is lowest (0.21) at −1.40 eV."]}, "run_times": {"this_property": ["Our DFT code, r²SCAN single point with density of states, 2 runs (5 atoms, 8×8×8 k-mesh, 16×16×16 k-mesh for the density of states): 28 to 33 s each on 16 vCPUs (AMD EPYC).", "Of these, the runs added for the analysis of the shells (methods run: r²SCAN) used 8.8 vCPU-minutes.", "Of these, the runs added for the analysis of the Fermi level (methods run: r²SCAN) used 7.5 vCPU-minutes.", "A calculation may also rest on runs that weren't added for it."]}}